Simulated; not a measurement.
{"formula": "PdPtAu", "space_group": "C2/m", "property": "electric field gradients and quadrupole couplings", "method": {"name": "r²SCAN", "program": "our DFT code", "known_error": "These runs use's own PAW data, which differ from the ground state's."}, "notes": ["The gradients are for atoms at rest. Vzz is the tensor's principal value of largest size. A coupling is the size of eQVzz/h, for the isotope's tabulated quadrupole moment Q (Stone, IAEA, INDC(NDS)-0833, 2021).", "Spin–orbit coupling is left out, which can move the gradients at and beside Pt and Au. In our tests it moved some heavy elements' by next to nothing, and Bi's in Bi₂Se₃ by over half.", "We haven't compared a gradient at Pt with measurement, so the known error doesn't cover it."], "caution": "Some of these results are doubtful; see the notes after them.", "values": {"sites": {"Pd": {"Vzz_1e21_V_per_m2": -1.95, "asymmetry": 0.39, "isotope": "105Pd", "quadrupole_coupling_size_MHz": 31.2, "highest_NQR_line_MHz": 9.09}, "Pt": {"Vzz_1e21_V_per_m2": -6.98, "asymmetry": 0.06}, "Au": {"Vzz_1e21_V_per_m2": -1.94, "asymmetry": 0.82, "Vzz_axis": "at 75° to its shortest bond (to Au)", "isotope": "197Au", "quadrupole_coupling_size_MHz": 25.6, "highest_NQR_line_MHz": 14.2}}}, "structure": {"cell": {"a": 8.838, "b": 3.929, "c": 5.723, "beta": 106.68}, "sites": [["Pd", "4i", -0.0004, 0, 0.2576], ["Pt", "4i", 0.3346, 0, 0.4246], ["Au", "4i", 0.3345, 0, 0.9173]], "relaxed_in": "r²SCAN", "starting_structure": "a calculated one from the Alexandria database"}, "ground_state": {"method": "r²SCAN", "program": "our DFT code", "energy_above_hull_meV_per_atom": 54, "magnetic_order": "none"}, "notes_on_the_results": {"notes": ["At Au, a coarser mesh of k-points changes the gradient by 6%.", "By Löwdin's projections in our DFT code, Au's d orbitals hold 9.71 electrons, and dxy + dx²−y² − (dxz + dyz)/2 − dz² is +0.01, with z along the axis of Vzz. These counts move charge from anions to cations, so they compare only between sites with like neighbours, and to about 0.03 electron. A positive imbalance makes Vzz more positive, but uneven p orbitals, which aren't counted, often outweigh it.", "The gradient at Pd and Pt is what is left of large parts that cancel. In our repeats of gradients over 0.3 × 10²¹ V/m² that passed our other checks, our DFT code's and VASP's sizes differed by over a quarter at 3 of 36 sites of Pd.", "The gradient at Au is less sure than the known error says. Those of linear gold(I) were 11 to 38% too small, and those of square-planar gold(III) up to 1.9 mm/s off, most of all where the measured one is near zero.", "At Pd and Pt, a coarser mesh of k-points may change the gradient by up to a quarter, or by 0.04 × 10²¹ V/m² where it is small.", "Where the asymmetry is near 1, Vzz's sign and axis say little."]}, "run_times": {"this_property": ["Our DFT code, r²SCAN single point with electric field gradients (6 atoms, 4,500 k-points): 44 s on 16 vCPUs (Intel Xeon).", "Our DFT code, r²SCAN single point with electric field gradients on a coarser k-mesh as a check (6 atoms, 1,944 k-points): 88 s on 4 vCPUs (Intel Xeon).", "Our DFT code, r²SCAN single point (6 atoms, 972 k-points): 31 s on 4 vCPUs (AMD EPYC).", "Together these used 20 vCPU-minutes."]}}